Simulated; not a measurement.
{"series": "added HX (2.2 per nm², or 1/2 for each (1×1) cell of the unreconstructed face), on bare GaAs(110)", "what_changes": "the halogen X", "about": "These values are gathered from the members' own records, and the series may have further members that aren't given here. A pair of members is compared in the methods that have both. The methods disagree on it if two put it in opposite orders, each by more than any stated margin, and it's otherwise too close to tell if one is within that margin. Signs are counted likewise. A percentage is null where the mean size is within the margin. Agreement between methods doesn't show that they're right.", "quantities": [{"quantity": "the mean energy of HX(g) → HX(surface, split or whole), in eV", "methods_and_checks": ["r²SCAN+rVV10, on the lowest structures that a search on learned potentials and DFT's relaxations found. A mean or a change counts from the starting surface. RPBE, rev-vdW-DF2 and HSE06 are single points on the r²SCAN+rVV10 structures and lattice, and of those only rev-vdW-DF2 has dispersion. The cell keeps the untreated lattice, so a modified layer can be strained. Energies have no zero-point, thermal or spin–orbit terms, and none is a barrier. Against measurements, r²SCAN+rVV10 overbound atoms on metals by a mean 12% of their bonds (28% for halogens), where RPBE erred by 5%, and its shifts of levels were off by 38%. Both missed our marks. No binding energy was checked on a semiconductor."], "members": [{"member": "F", "note": "The added atoms lie on the surface, and break none of its back bonds. Still whole: 0 of the 3 HF.", "r²SCAN+rVV10": -1.06, "RPBE": -0.57, "rev-vdW-DF2": -0.83, "HSE06": -0.8}, {"member": "Cl", "note": "The added atoms lie on the surface, and break none of its back bonds. Still whole: 0 of the 3 HCl.", "r²SCAN+rVV10": -1.42, "RPBE": -0.78, "rev-vdW-DF2": -1.2, "HSE06": -1.16}, {"member": "Br", "note": "The added atoms lie on the surface, and break none of its back bonds. Still whole: 0 of the 3 HBr.", "r²SCAN+rVV10": -1.58, "RPBE": -0.89, "rev-vdW-DF2": -1.34, "HSE06": -1.29}], "agreement": {"margin": 0.03, "all methods": {"on_each_member's_sign": {"agree": 3, "disagree": 0}, "on_each_pair's_order": {"agree": 3, "disagree": 0}}, "RPBE against r²SCAN+rVV10": {"on_each_member's_sign": {"agree": 3, "disagree": 0}, "on_each_pair's_order": {"agree": 3, "disagree": 0}, "mean_difference": 0.607, "mean_absolute_difference_as_percent_of_the_mean_size": 44.8, "mean_absolute_difference_in_changes_between_members_as_percent_of_their_mean_size": 38.5}, "rev-vdW-DF2 against r²SCAN+rVV10": {"on_each_member's_sign": {"agree": 3, "disagree": 0}, "on_each_pair's_order": {"agree": 3, "disagree": 0}, "mean_difference": 0.23, "mean_absolute_difference_as_percent_of_the_mean_size": 17.0, "mean_absolute_difference_in_changes_between_members_as_percent_of_their_mean_size": 3.8}, "HSE06 against r²SCAN+rVV10": {"on_each_member's_sign": {"agree": 3, "disagree": 0}, "on_each_pair's_order": {"agree": 3, "disagree": 0}, "mean_difference": 0.27, "mean_absolute_difference_as_percent_of_the_mean_size": 20.0, "mean_absolute_difference_in_changes_between_members_as_percent_of_their_mean_size": 5.8}}}, {"quantity": "the rise of the vacuum level over the slab's inside, in eV", "methods_and_checks": ["r²SCAN+rVV10, on the lowest structures that a search on learned potentials and DFT's relaxations found. A mean or a change counts from the starting surface. RPBE, rev-vdW-DF2 and HSE06 are single points on the r²SCAN+rVV10 structures and lattice, and of those only rev-vdW-DF2 has dispersion. The cell keeps the untreated lattice, so a modified layer can be strained. Energies have no zero-point, thermal or spin–orbit terms, and none is a barrier. Against measurements, r²SCAN+rVV10 overbound atoms on metals by a mean 12% of their bonds (28% for halogens), where RPBE erred by 5%, and its shifts of levels were off by 38%. Both missed our marks. No binding energy was checked on a semiconductor."], "members": [{"member": "F", "r²SCAN+rVV10": 0.57, "RPBE": 0.6, "rev-vdW-DF2": 0.6, "HSE06": 0.61}, {"member": "Cl", "r²SCAN+rVV10": 0.63, "RPBE": 0.67, "rev-vdW-DF2": 0.65, "HSE06": 0.67}, {"member": "Br", "r²SCAN+rVV10": 0.61, "RPBE": 0.64, "rev-vdW-DF2": 0.62, "HSE06": 0.66}], "agreement": {"margin": 0.03, "all methods": {"on_each_member's_sign": {"agree": 3, "disagree": 0}, "on_each_pair's_order": {"agree": 1, "disagree": 0, "too_close_to_tell": 2}}, "RPBE against r²SCAN+rVV10": {"on_each_member's_sign": {"agree": 3, "disagree": 0}, "on_each_pair's_order": {"agree": 2, "disagree": 0, "too_close_to_tell": 1}, "mean_difference": 0.0333, "mean_absolute_difference_as_percent_of_the_mean_size": 5.5, "mean_absolute_difference_in_changes_between_members_as_percent_of_their_mean_size": 16.7}, "rev-vdW-DF2 against r²SCAN+rVV10": {"on_each_member's_sign": {"agree": 3, "disagree": 0}, "on_each_pair's_order": {"agree": 1, "disagree": 0, "too_close_to_tell": 2}, "mean_difference": 0.02, "mean_absolute_difference_as_percent_of_the_mean_size": 3.3, "mean_absolute_difference_in_changes_between_members_as_percent_of_their_mean_size": 33.3}, "HSE06 against r²SCAN+rVV10": {"on_each_member's_sign": {"agree": 3, "disagree": 0}, "on_each_pair's_order": {"agree": 2, "disagree": 0, "too_close_to_tell": 1}, "mean_difference": 0.0433, "mean_absolute_difference_as_percent_of_the_mean_size": 7.2, "mean_absolute_difference_in_changes_between_members_as_percent_of_their_mean_size": 16.7}}}, {"quantity": "the energy to take off GaX(g), in eV", "methods_and_checks": ["r²SCAN+rVV10. Each value is one local removal from the lowest structure that a search found, with ligands from within 5 Å. What stays behind was only relaxed, so a value is an upper bound, and can jump by several eV between members with the atom that was within reach and how well its hole heals. All the methods share those structures, so their agreement doesn't make such a jump a trend in etching. None has been checked against a measurement. RPBE, rev-vdW-DF2 and HSE06 are single points on the r²SCAN+rVV10 structures and lattice, and of those only rev-vdW-DF2 has dispersion. The cell keeps the untreated lattice, so a modified layer can be strained. Energies have no zero-point, thermal or spin–orbit terms, and none is a barrier."], "members": [{"member": "F", "note": "Bonds cut: 3 As–Ga. It had 1 of its 1 ligand already.", "r²SCAN+rVV10": 2.85, "RPBE": 1.56, "rev-vdW-DF2": 2.02, "HSE06": 2.46}, {"member": "Cl", "note": "Bonds cut: 3 As–Ga. It had 1 of its 1 ligand already.", "r²SCAN+rVV10": 3.02, "RPBE": 1.52, "rev-vdW-DF2": 2.19, "HSE06": 2.53}, {"member": "Br", "note": "Bonds cut: 3 As–Ga. It had 1 of its 1 ligand already.", "r²SCAN+rVV10": 3.03, "RPBE": 1.48, "rev-vdW-DF2": 2.19, "HSE06": 2.52}], "agreement": {"margin": 0.03, "all methods": {"on_each_member's_sign": {"agree": 3, "disagree": 0}, "on_each_pair's_order": {"agree": 0, "disagree": 2, "too_close_to_tell": 1}}, "RPBE against r²SCAN+rVV10": {"on_each_member's_sign": {"agree": 3, "disagree": 0}, "on_each_pair's_order": {"agree": 0, "disagree": 2, "too_close_to_tell": 1}, "mean_difference": -1.45, "mean_absolute_difference_as_percent_of_the_mean_size": 48.8, "mean_absolute_difference_in_changes_between_members_as_percent_of_their_mean_size": 144.4}, "rev-vdW-DF2 against r²SCAN+rVV10": {"on_each_member's_sign": {"agree": 3, "disagree": 0}, "on_each_pair's_order": {"agree": 2, "disagree": 0, "too_close_to_tell": 1}, "mean_difference": -0.833, "mean_absolute_difference_as_percent_of_the_mean_size": 28.1, "mean_absolute_difference_in_changes_between_members_as_percent_of_their_mean_size": 5.6}, "HSE06 against r²SCAN+rVV10": {"on_each_member's_sign": {"agree": 3, "disagree": 0}, "on_each_pair's_order": {"agree": 2, "disagree": 0, "too_close_to_tell": 1}, "mean_difference": -0.463, "mean_absolute_difference_as_percent_of_the_mean_size": 15.6, "mean_absolute_difference_in_changes_between_members_as_percent_of_their_mean_size": 66.7}}}, {"quantity": "the energy to take off GaX₃(g), in eV", "methods_and_checks": ["r²SCAN+rVV10. Each value is one local removal from the lowest structure that a search found, with ligands from within 5 Å. What stays behind was only relaxed, so a value is an upper bound, and can jump by several eV between members with the atom that was within reach and how well its hole heals. All the methods share those structures, so their agreement doesn't make such a jump a trend in etching. None has been checked against a measurement. RPBE, rev-vdW-DF2 and HSE06 are single points on the r²SCAN+rVV10 structures and lattice, and of those only rev-vdW-DF2 has dispersion. The cell keeps the untreated lattice, so a modified layer can be strained. Energies have no zero-point, thermal or spin–orbit terms, and none is a barrier."], "members": [{"member": "F", "note": "Bonds cut: 3 As–Ga and 2 Ga–F. It had 1 of its 3 ligands, and took 2 from other atoms.", "r²SCAN+rVV10": 3.41, "RPBE": 2.2, "rev-vdW-DF2": 2.85, "HSE06": 2.91}, {"member": "Cl", "note": "Bonds cut: 3 As–Ga and 2 Ga–Cl. It had 1 of its 3 ligands, and took 2 from other atoms.", "r²SCAN+rVV10": 3.37, "RPBE": 1.76, "rev-vdW-DF2": 2.84, "HSE06": 2.7}, {"member": "Br", "note": "Bonds cut: 3 As–Ga and 2 Ga–Br. It had 1 of its 3 ligands, and took 2 from other atoms.", "r²SCAN+rVV10": 3.41, "RPBE": 1.64, "rev-vdW-DF2": 2.84, "HSE06": 2.67}], "agreement": {"margin": 0.03, "all methods": {"on_each_member's_sign": {"agree": 3, "disagree": 0}, "on_each_pair's_order": {"agree": 0, "disagree": 1, "too_close_to_tell": 2}}, "RPBE against r²SCAN+rVV10": {"on_each_member's_sign": {"agree": 3, "disagree": 0}, "on_each_pair's_order": {"agree": 1, "disagree": 1, "too_close_to_tell": 1}, "mean_difference": -1.53, "mean_absolute_difference_as_percent_of_the_mean_size": 45.0, "mean_absolute_difference_in_changes_between_members_as_percent_of_their_mean_size": null}, "rev-vdW-DF2 against r²SCAN+rVV10": {"on_each_member's_sign": {"agree": 3, "disagree": 0}, "on_each_pair's_order": {"agree": 0, "disagree": 0, "too_close_to_tell": 3}, "mean_difference": -0.553, "mean_absolute_difference_as_percent_of_the_mean_size": 16.3, "mean_absolute_difference_in_changes_between_members_as_percent_of_their_mean_size": null}, "HSE06 against r²SCAN+rVV10": {"on_each_member's_sign": {"agree": 3, "disagree": 0}, "on_each_pair's_order": {"agree": 1, "disagree": 0, "too_close_to_tell": 2}, "mean_difference": -0.637, "mean_absolute_difference_as_percent_of_the_mean_size": 18.7, "mean_absolute_difference_in_changes_between_members_as_percent_of_their_mean_size": null}}}, {"quantity": "the energy to take off AsX₃(g), in eV", "methods_and_checks": ["r²SCAN+rVV10. Each value is one local removal from the lowest structure that a search found, with ligands from within 5 Å. What stays behind was only relaxed, so a value is an upper bound, and can jump by several eV between members with the atom that was within reach and how well its hole heals. All the methods share those structures, so their agreement doesn't make such a jump a trend in etching. None has been checked against a measurement. RPBE, rev-vdW-DF2 and HSE06 are single points on the r²SCAN+rVV10 structures and lattice, and of those only rev-vdW-DF2 has dispersion. The cell keeps the untreated lattice, so a modified layer can be strained. Energies have no zero-point, thermal or spin–orbit terms, and none is a barrier."], "members": [{"member": "F", "note": "Bonds cut: 3 As–Ga, 1 As–H and 3 Ga–F. It had none of its 3 ligands, and took 3 from other atoms. With the rest in its lowest known form it would be 4.34 eV in r²SCAN+rVV10.", "r²SCAN+rVV10": 5.04, "RPBE": 3.34, "rev-vdW-DF2": 3.97, "HSE06": 4.47}, {"member": "Cl", "note": "Bonds cut: 3 As–Ga, 1 As–H and 3 Ga–Cl. It had none of its 3 ligands, and took 3 from other atoms. With the rest in its lowest known form it would be 5.44 eV in r²SCAN+rVV10.", "r²SCAN+rVV10": 6.32, "RPBE": 3.93, "rev-vdW-DF2": 4.95, "HSE06": 5.54}, {"member": "Br", "note": "Bonds cut: 3 As–Ga, 1 As–H and 3 Ga–Br. It had none of its 3 ligands, and took 3 from other atoms. With the rest in its lowest known form it would be 5.47 eV in r²SCAN+rVV10.", "r²SCAN+rVV10": 6.34, "RPBE": 3.79, "rev-vdW-DF2": 4.95, "HSE06": 5.51}], "agreement": {"margin": 0.03, "all methods": {"on_each_member's_sign": {"agree": 3, "disagree": 0}, "on_each_pair's_order": {"agree": 2, "disagree": 0, "too_close_to_tell": 1}}, "RPBE against r²SCAN+rVV10": {"on_each_member's_sign": {"agree": 3, "disagree": 0}, "on_each_pair's_order": {"agree": 2, "disagree": 0, "too_close_to_tell": 1}, "mean_difference": -2.21, "mean_absolute_difference_as_percent_of_the_mean_size": 37.5, "mean_absolute_difference_in_changes_between_members_as_percent_of_their_mean_size": 65.4}, "rev-vdW-DF2 against r²SCAN+rVV10": {"on_each_member's_sign": {"agree": 3, "disagree": 0}, "on_each_pair's_order": {"agree": 2, "disagree": 0, "too_close_to_tell": 1}, "mean_difference": -1.28, "mean_absolute_difference_as_percent_of_the_mean_size": 21.6, "mean_absolute_difference_in_changes_between_members_as_percent_of_their_mean_size": 24.6}, "HSE06 against r²SCAN+rVV10": {"on_each_member's_sign": {"agree": 3, "disagree": 0}, "on_each_pair's_order": {"agree": 2, "disagree": 0, "too_close_to_tell": 1}, "mean_difference": -0.727, "mean_absolute_difference_as_percent_of_the_mean_size": 12.3, "mean_absolute_difference_in_changes_between_members_as_percent_of_their_mean_size": 20.0}}}]}